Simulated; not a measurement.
{"formula": "Zn3P2S8", "space_group": "P-4n2", "property": "relaxed structure and ground state", "method": {"name": "rev-vdW-DF2", "program": "VASP 6.6.1", "in_general": "The crystal is relaxed with density functional theory in VASP, a plane-wave PAW code, using rev-vdW-DF2, a nonlocal van der Waals functional, with spin. DFT starts from a learned potential's guess (PET-MAD or PET-OMat) where that lies near the starting structure, and from the starting structure too where the guess goes far. A few collinear magnetic orders are tried wherever a moment survives, and the relaxation keeps the starting symmetry unless such an order lowers it. All this is at 0 K, for perfectly ordered crystals, without zero-point energy, spin–orbit coupling or a Hubbard U. VASP gives the energies, forces and stresses, and our own optimiser moves the atoms and the cell, with the stress corrected for the finite cutoff."}, "structure": {"cell": {"a": 7.758, "c": 9.155}, "sites": [["Zn", "2a", 0, 0, 0], ["Zn", "4h", 0, 0.5, 0.0156], ["P", "4f", 0.2435, 0.2565, 0.25], ["S", "8i", 0.0159, 0.7479, 0.859], ["S", "8i", 0.0291, 0.2328, 0.3759]], "relaxed_in": "rev-vdW-DF2", "starting_structure": "a measured one from the Crystallography Open Database", "before_relaxation": {"space_group": "P-4n2", "cell": {"a": 7.823, "c": 9.053}, "sites": [["Zn", "2a", 0, 0, 0], ["Zn", "4h", 0, 0.5, 0.0191], ["P", "4f", 0.2446, 0.2554, 0.25], ["S", "8i", 0.0216, 0.747, 0.8615], ["S", "8i", 0.0325, 0.234, 0.374]]}}, "values": {"volume_Å3_per_atom": 21.19, "density_g_per_cm3": 3.1, "formation_energy_eV_per_atom": -0.495, "band_gap_eV": 2.24, "least_direct_gap_eV": 2.24, "magnetic_order": "none"}, "measured": ["Measured at an unlisted temperature: a = 7.823 Å and c = 9.053 Å (Jörgens et al., Zeitschrift für anorganische und allgemeine Chemie 628, 1765, 2002; COD 1531661). The relaxed volume is 0.6% smaller. In the measured cell, the relaxed fractional coordinates put every atom within 0.05 Å of its measured place."], "notes_on_the_results": {"notes": ["Relaxed Zn₃P₂S₈: space group P-4n2, 26 atoms in the primitive cell, 21.19 Å³ per atom, 3.10 g/cm³", "Neighbours: Zn1 has 4 S at 2.35 Å [ZnS₄ tetrahedron]. Zn2 has 4 S (2 at 2.31 and 2 at 2.40 Å) [ZnS₄ tetrahedron, angles 103 to 129°]. P has 4 S (2 at 2.03 and 2 at 2.12 Å). S1 has 1 P at 2.12 Å and 2 Zn at 2.35 and 2.40 Å. S2 has 1 P at 2.03 Å and 1 Zn at 2.31 Å (P–S–Zn 104°). The shortest Zn–Zn distance is 3.88 Å.", "Formation energy: −0.495 eV per atom, from hcp Zn (space group P6_3/mmc), black P (space group Cmce; measured enthalpies usually start from red P or else from white P, which lies higher) and orthorhombic S₈ (space group Fddd).", "Magnetism: no moments survive from a start with parallel spins.", "Band gap (rev-vdW-DF2): 2.24 eV, direct, at Γ."]}, "run_times": {"this_calculation": ["The learned potential PET-MAD, first guess at the structure, which DFT may not use (26 atoms): 10 s on 4 vCPUs (AMD EPYC).", "VASP, rev-vdW-DF2 single point, 2 runs (26 atoms): 99 s (8 k-points, spin-polarised, light settings) and 2.5 min (36 k-points) on 32 vCPUs.", "The learned potential PET-OMat, finite-difference Hessian to precondition DFT's relaxation (26 atoms): 11 s on 4 vCPUs (AMD EPYC).", "VASP, rev-vdW-DF2 relaxation (26 atoms, 8 k-points, 4 steps): 4.6 min on 32 vCPUs (Intel Xeon).", "VASP, rev-vdW-DF2 single point with band energies (26 atoms, 3×3×3 k-mesh, bands at 32 k-points): 2.5 min on 32 vCPUs (AMD EPYC).", "Together these used 6.0 vCPU-hours."]}}